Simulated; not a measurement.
{"formula": "Lu3Ru2Cu", "space_group": "P4/mmm", "property": "plasma frequency and Fermi velocity", "method": {"name": "r²SCAN", "program": "The DFT code and BoltzTraP2 26.3.1", "known_error": "In our tests on 28 metals, its plasma frequencies missed the measured ones by 13% in the median and were mostly too high, most of all in the magnets Fe and FeSn, at 1.7 and 2.6 times the measured."}, "notes": ["BoltzTraP2 interpolated the bands from 459 irreducible k-points. The sums over the Fermi surface are at 300 K, without spin–orbit coupling. The plasma frequency is Drude's, unscreened. All electrons are taken to have one mean free path λ, which isn't calculated. Correlations that make electrons heavier are left out."], "structure": {"cell": {"a": 3.345, "c": 9.935}, "sites": [["Lu", "1a", 0, 0, 0], ["Lu", "2g", 0, 0, 0.3256], ["Ru", "2h", 0.5, 0.5, 0.1712], ["Cu", "1d", 0.5, 0.5, 0.5]], "relaxed_in": "r²SCAN", "starting_structure": "a calculated one from the Open Quantum Materials Database"}, "values": {"plasma_frequency_eV": 4.97, "rms_fermi_velocity_1e5_m_per_s": 5.69, "resistivity_times_mean_free_path_1e-16_ohm_m2": 12.2, "lowest_plasma_frequency_eV": 4.4, "highest_plasma_frequency_eV": 5.95, "resistivity_times_mean_free_path_along_best_axis_1e-16_ohm_m2": 9.3, "resistivity_times_mean_free_path_along_worst_axis_1e-16_ohm_m2": 14.5}, "ground_state": {"method": "r²SCAN", "program": "dft", "energy_above_hull_meV_per_atom": 8, "magnetic_order": "none"}, "notes_on_the_results": {"notes": ["The plasma frequency is 4.40 eV in the ab plane and 5.95 along c, with a root mean square of 4.97. On their own k-mesh, these sums have 0.54 states per eV and atom at the Fermi level.", "The resistivity times λ is 14.5 × 10⁻¹⁶ Ω m² in the ab plane and 9.30 along c, with a harmonic mean of 12.2."]}, "run_times": {"this_property": ["r²SCAN single point with band energies, 4 runs (6 atoms, 392 k-points): from 21 s (bands at 84 k-points) to 57 s (bands at 320 k-points) on 4 vCPUs (Intel Xeon), summing to 2.6 min.", "r²SCAN single point with band energies (6 atoms, 392 k-points, bands at 459 k-points): 14 s on 16 vCPUs (Intel Xeon).", "BoltzTraP2, band interpolation and Boltzmann transport, 3 runs (6 atoms, 5 bands): from 6 s (84 irreducible k-points) to 13 s (459 irreducible k-points) on 4 vCPUs (AMD EPYC), summing to 28 s.", "Together these used 16 vCPU-minutes."]}}